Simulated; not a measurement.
{"formula": "CsMgCrF6", "space_group": "P312", "property": "magnetic ground state among collinear orders", "method": {"name": "r²SCAN+U (U = 1 eV on Cr)", "program": "dft", "known_error": "On oxides and halides with a U in our tests, it told rightly whether a magnet has a net moment or is an antiferromagnet in 158 of 184, missed measured ordered moments by 0.3 μB on average, and gave an order to 10 of 11 that really have none. Its competing phases and elements may have used any of our builds. Put on one zero, their energies agreed within 0.13 meV per atom in nine of ten, but about one magnetic run in fifty ended in another state."}, "notes": ["The moments are spins alone, and a site's is that within a sphere whose radius is about 0.4 of its atom's shortest bond.", "In our tests on five chlorides and bromides, the gap in r²SCAN with a U was up to 1.5 eV too narrow. We have tested no fluoride, whose gap may be several eV too narrow."], "caution": "Some of these results are doubtful; see the notes after them.", "structure": {"cell": {"a": 5.239, "c": 6.565}, "sites": [["Cs", "1a", 0, 0, 0], ["Mg", "1d", "1/3", "2/3", 0.5], ["Cr", "1f", "2/3", "1/3", 0.5], ["F", "6l", 0.3834, 0.0108, 0.3374]], "relaxed_in": "r²SCAN+U (U = 1 eV on Cr)", "starting_structure": "a calculated one from the Alexandria database"}, "values": {"magnetic_order": "ferromagnetic", "kind_of_order_is_decided_in_this_method": false, "net_moment_μB_per_formula_unit": 3.0, "magnetisation_T": 0.22, "site_moments_μB": {"Cr": 2.42}, "list_of_orders": [{"order": "parallel spins", "energy_meV_per_magnetic_atom": 0}, {"order": "spins opposed in none of the Cr–Cr pairs at 5.24 Å and all at 6.57 Å", "energy_meV_per_magnetic_atom": 0.0}, {"order": "spins opposed in 2/3 of the Cr–Cr pairs at 5.24 Å and none at 6.57 Å", "energy_meV_per_magnetic_atom": 0.1}, {"order": "spins opposed in 2/3 of the Cr–Cr pairs at 5.24 Å and all at 6.57 Å", "energy_meV_per_magnetic_atom": 0.1}]}, "ground_state": {"method": "r²SCAN+U", "program": "dft", "energy_above_hull_meV_per_atom": 17}, "notes_on_the_results": {"notes": ["By their coarse meshes of k-points, the list's energies can be several meV off.", "The lowest orders that were compared lie within 1 meV per magnetic atom of each other, so in this method the crystal would order only below about 10 K, if at all, unless other pairs of spins couple more strongly.", "The magnetic order is undecided, since the lowest states are too close to rank with confidence. One of them has opposed spins and no net moment, and the values are for another.", "This is the lowest state found from five collinear starts. The list's distances and energies, per Cr, are from rougher runs with fewer k-points, on the structure relaxed from parallel spins. With the full k-points, and relaxed only where that promised a gain, the best other state lies within 0.1 meV per Cr of it. In the rougher runs, an opposed order at +0.1 meV per Cr has a gap in r²SCAN+U that is 0.06 eV wider than parallel spins'. The list leaves out the state without moments, which lies at +3744."]}}